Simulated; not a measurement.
{"material": "amorphous Ge₃₂S₆₈", "nominal_atomic_percent": {"Ge": 32.0, "S": 68.0}, "how_its_cells_were_made": "A learned potential (a NEP) cooled 6 melts of about 100 atoms (starting temperature 1200 K) at 0.7 K/ps, under 0.3 GPa, and another, PET-MAD, annealed them. VASP, in r²SCAN+rVV10 without spin, then relaxed each glass's atoms and volume at 0 K. The melts were cooled under a load, which was chosen to bring six trial glasses near their measured densities. So fast a quench leaves more disorder than a real glass has, and the composition may really crystallise or unmix.", "cells": 6, "density": {"method": "The volume that VASP's r²SCAN+rVV10 gave after the learned potential's quench.", "known_error": "It was about 4% under the measured density in 32 chalcogenide glasses and films.", "g_per_cm3": 2.58}, "thermal_conductivity": {"method": "Calculated by the harmonic theory of Allen and Feldman, in r²SCAN+rVV10 without spin, by our plane-wave PAW DFT code. That relaxed each cell's atoms again at its volume, to 0.003 eV/Å, and found its force constants by perturbation theory, at 300 eV and Γ. They were interpolated to 4×4×4 wavevectors, with the long-ranged forces of the Born charges. Those forces are left out in cell 4, where the filled and empty levels at that k-point, which may be a defect's, lie within 0.5 eV, and the levels there are smeared by 0.05 eV. A mode's diffusivity sums its couplings to the others by the heat flux, and we gave that sum's delta function a Gaussian's standard deviation of 0.61 to 0.64 meV, which is four spacings of the lower half of the modes. The modes have Bose–Einstein statistics, and the structure is frozen at every temperature. Anharmonicity, the long free paths of sound waves, any electrons' heat and a film's interfaces are left out.", "known_error": "It usually reads low, and it failed its check on changes. For about 35 chalcogenide glasses and films at room temperature, it gave a median of about 0.75 of the measured value, and 0.6 to 1.15 for eight in ten. Most bulk selenides read about 0.7, as did Ge₂Sb₂Te₅, the best-measured film, while one laboratory's films and two Te-rich glasses mostly read high. It followed the changes among bulk Ge–Ga–Se glasses, but among like tellurides it did worse than assuming none. Other temperatures are unchecked, and many such glasses soften or crystallise below 600 K.", "numerical_tests": "In tests on about ten chalcogenide cells, another k-point moved the value at 300 K by up to 4%, and the recommended 500 eV by about 1% at most. Leaving out the Born charges' forces lowered it by 2 to 6%. VASP's force constants, with our own sum, gave 7% more in one cell. Twice the atoms moved GeSe₂'s by −1 ± 3%.", "cautions": ["Some of these results are doubtful; see the notes after them."], "at_300_k_w_per_m_k": 0.209, "its_standard_error_over_the_cells": 0.004, "by_cell_at_300_k_w_per_m_k": {"1": 0.198, "2": 0.22, "3": 0.203, "4": 0.205, "5": 0.204, "6": 0.224}, "thermal_diffusivity_at_300_k_mm2_per_s": 0.166, "by_temperature_w_per_m_k": {"100 K": 0.162, "150 K": 0.184, "200 K": 0.197, "250 K": 0.204, "300 K": 0.209, "400 K": 0.214, "500 K": 0.217, "600 K": 0.218}, "notes_on_the_results": {"cautions": ["In cell 1, some interpolated modes away from Γ are imaginary, and are left out."]}}, "minimum_thermal_conductivity": {"method": "Cahill and Pohl's formula, for comparison, with the speeds of sound from Voigt's averages of VASP's r²SCAN+rVV10 elastic constants. For those a learned potential proposed how the ions follow a strain.", "known_error": "It reads high. For about 35 chalcogenides, the value at 300 K was a median 1.3 times the measured one, and 1.1 to 2.1 for eight in ten. Such cells' Young's moduli average about 14% under the measured ones, so the speeds are probably a little low.", "longitudinal_and_transverse_speeds_km_per_s": [2.51, 1.41], "at_300_k_w_per_m_k": 0.31, "at_high_temperature_w_per_m_k": 0.32}, "thermodynamics": {"method": "Our harmonic sums over the same r²SCAN+rVV10 modes of our DFT code, at constant volume.", "known_error": "They weren't checked against measurements. They leave out anharmonicity, expansion, the glass transition and the configurational entropy.", "heat_capacity_j_per_g_k": {"100 K": 0.275, "150 K": 0.365, "200 K": 0.425, "250 K": 0.462, "300 K": 0.486, "400 K": 0.513, "500 K": 0.527, "600 K": 0.535}, "vibrational_entropy_at_300_k_j_per_k_and_mole_of_atoms": 30.5, "zero_point_energy_mev_per_atom": 43.2}, "vibrations": {"method": "Our sums over the same harmonic r²SCAN+rVV10 modes and Allen–Feldman diffusivities of our DFT code, with the cells pooled. A participation ratio is 1 where all atoms share a mode's energy equally.", "known_error": "They weren't checked against measurements. In four cells of various glasses, VASP's wavenumbers agreed within about 5 cm⁻¹ (root mean square). So small a cell describes the lowest band poorly, and overstates a localised mode's participation ratio.", "columns": ["per cent of the modes", "their mean diffusivity in mm²/s", "per cent of the conductivity at 300 K", "their mean participation ratio at Γ", "per cent of the infrared intensity at Γ, by the Born charges of cells 1, 2, 3, 5 and 6"], "by_wavenumber_per_cm": {"0 to 50": [8.1, 0.474, 26.3, 0.48, 0.1], "50 to 100": [14.4, 0.296, 28.9, 0.47, 0.7], "100 to 150": [17.2, 0.174, 19.9, 0.42, 3.2], "150 to 200": [12.3, 0.113, 9.0, 0.32, 5.3], "200 to 250": [4.1, 0.052, 1.3, 0.18, 1.4], "250 to 300": [1.1, 0.007, 0.0, 0.04, 2.4], "300 to 350": [11.0, 0.044, 2.7, 0.15, 32.6], "350 to 400": [15.7, 0.086, 7.1, 0.26, 36.4], "400 to 450": [14.4, 0.065, 4.6, 0.23, 17.2], "450 to 500": [1.3, 0.003, 0.0, 0.03, 0.7], "500 to 550": [0.3, 0.0, 0.0, 0.02, 0.0], "600 to 650": [0.1, 0.0, 0.0, 0.02, 0.0]}}, "dielectric_response": {"method": "Perturbation theory in r²SCAN+rVV10 by our DFT code, on one shifted k-point, with the ions' part from the harmonic modes at Γ. One soft mode can dominate that part in a cell, so these are medians over cells 1, 2, 3, 5 and 6.", "known_error": "These weren't checked against measurements, and defect levels in a quenched cell's gap can inflate them. In 99 chalcogenide cells the electronic constant was a median 6% above that of a method in VASP, and the static one 9%.", "electronic_dielectric_constant": 4.19, "static_dielectric_constant": 5.93, "mean_born_charges_e": {"Ge": 2.45, "S": -1.15}}, "run_times": ["r²SCAN+rVV10 relaxation, perturbation theory with a field and Allen–Feldman sums in our DFT code, 5 runs (100 atoms): 541 to 654 s each on 16 vCPUs (AMD EPYC).", "r²SCAN+rVV10 relaxation, perturbation theory and Allen–Feldman sums in our DFT code (100 atoms): 548 s on 16 vCPUs (AMD EPYC)."]}